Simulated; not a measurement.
{"formula": "BaSnBi", "space_group": "Cmcm", "property": "relaxed structure and formation energy", "method": {"name": "r²SCAN+rVV10", "program": "dft"}, "notes": ["A learned potential took the relaxation's first steps, and DFT finished it. No distortion of lower symmetry was looked for, except any that an order of spins or orbitals brings, so the crystal may be unstable against one.", "The hull is built from a list of measured and predicted phases of these elements, in the same method. Most of those were relaxed by a learned potential and then loosely by DFT, which in a few left the potential's cell as it was.", "Without spin–orbit coupling, which lowers free atoms of Tl, Pb, Bi and Po, the cohesive energy is too high.", "The states at the Fermi level are averaged over about 0.1 eV.", "The formation energy is relative to bcc Ba, grey Sn and rhombohedral Bi.", "Our list of phases has no other structure of this formula, so none was compared."], "structure": {"cell": {"a": 4.859, "b": 12.539, "c": 6.942}, "sites": [["Ba", "4c", 0, 0.3215, 0.25], ["Sn", "4a", 0, 0, 0], ["Bi", "4c", 0, 0.6108, 0.25]], "relaxed_in": "r²SCAN+rVV10", "before_relaxation": {"source": "a calculated one from the Alexandria database", "space_group": "Cmcm", "cell": {"a": 4.899, "b": 12.644, "c": 7.109}, "sites": [["Ba", "4c", 0, 0.3178, 0.25], ["Sn", "4a", 0, 0, 0], ["Bi", "4c", 0, 0.6057, 0.25]]}}, "values": {"formation_energy_eV_per_atom": -0.714, "energy_above_hull_meV_per_atom": 57, "cohesive_energy_eV_per_atom": 3.46, "band_gap_eV": 0.0, "states_at_fermi_level_per_eV_per_atom": 0.37, "unenhanced_sommerfeld_coefficient_mJ_per_K2_per_mol_of_atoms": 0.86, "density_g_per_cm3": 7.3, "volume_Å3_per_atom": 35.25, "magnetic_order": "none", "formation_energy_with_spin_orbit_eV_per_atom": -0.723, "band_gap_with_spin_orbit_eV": 0.0, "states_at_fermi_level_with_spin_orbit_per_eV_per_atom": 0.4, "dimensions_of_bonding": 3, "is_polar": false, "nearest_neighbours_Å": {"Sn–Bi": 3.29, "Ba–Bi": 3.57}, "neighbours": {"Ba": "5 Bi (2 at 3.57, 2 at 3.59 and 1 at 3.63 Å) and 4 Sn at 3.73 Å [2 more Sn at 4.39 Å]", "Sn": "4 Bi at 3.29 Å, 2 Sn at 3.47 Å and 4 Ba at 3.73 Å [2 more Ba at 4.39 Å]", "Bi": "4 Sn at 3.29 Å and 5 Ba (2 at 3.57, 2 at 3.59 and 1 at 3.63 Å)"}, "lowest_mixture_of_other_formulas": [{"formula": "BaBi2", "space_group": "P2_1/m", "share_of_atoms": 0.5, "formation_energy_eV_per_atom": -0.817, "structure_is_by_analogy": true}, {"formula": "BaSn2", "space_group": "P-3m1", "share_of_atoms": 0.5, "formation_energy_eV_per_atom": -0.726, "structure_is_from": "the Materials Project"}], "energy_above_that_mixture_meV_per_atom": 57}, "notes_on_the_results": {"notes": ["The values with spin–orbit coupling rest on a further run, with no atom moved. All the others leave it out. The coupling's change in the states at the Fermi level is only rough, above all near a band's edge, since its tetrahedra aren't corrected for the bands' curvature.", "No lower state came from starting with parallel or opposed spins."], "on_the_method": {"known_error": "On compounds with a large volume per atom in our tests, it missed measured formation enthalpies by 0.06 eV per atom and volumes by 1.7% on average. Its competing phases and elements may have used any of our builds. Put on one zero, their energies agreed within 0.13 meV per atom in nine of ten, but about one magnetic run in fifty ended in another state."}}, "run_times": {"relaxation_and_ground_state": ["The learned potential PET-MAD, first guess at the structure, which DFT may not use (6 atoms): 14 s on 4 vCPUs (AMD EPYC).", "r²SCAN+rVV10 single point, 6 runs (6 atoms): from 9 s (160 k-points, light settings) to 18 s (160 k-points, spin-polarised, light settings) on 4 vCPUs, summing to 80 s.", "r²SCAN+rVV10 single point, 4 runs (12 atoms, spin-polarised, light settings): from 7 s (80 k-points) to 11 s (96 k-points) on 16 vCPUs (AMD EPYC), summing to 36 s.", "r²SCAN+rVV10 relaxation, 2 runs (6 atoms): 12 s (192 k-points, 7 steps) and 14 s (400 k-points, 5 steps) on 16 vCPUs (AMD EPYC).", "r²SCAN+rVV10 single point with band energies (6 atoms, 240 k-points, bands at 208 k-points): 8 s on 16 vCPUs (AMD EPYC).", "r²SCAN+rVV10 single point with density of states (6 atoms, 135 k-points, 1,080-point k-mesh for the density of states): 9 s on 16 vCPUs (AMD EPYC).", "r²SCAN+rVV10+SOC single point with density of states (6 atoms, 135 k-points, 1,080-point k-mesh for the density of states): 24 s on 16 vCPUs (AMD EPYC).", "Together these used 34 vCPU-minutes."]}}